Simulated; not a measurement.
{"material": "Ir(001) on ZnAl₂O₄(001) (spinel structure)", "family": "metal films on oxides and halides", "design": {"metal": "Ir(001)", "substrate": "ZnAl2O4(001)"}, "interface": "Ir(001) on ZnAl₂O₄(001) (spinel structure)", "metal_structure": "fcc", "model": "A clean film on a clean face, at 0 K. It is strained to a common cell with at least six of its atoms to a layer, and never to a smaller one or a multiple of that, even where the two lattices match, so it usually meets the face at many different sites. The work of adhesion is the work to part them, or twice the metal's surface energy if that is less. The contact angle follows from it by the Young–Dupré equation.", "method": "r²SCAN+rVV10 with PAW at 450 eV, in the DFT code. The learned potential PET-MAD searched for the face's reconstruction and the film's placing, and DFT relaxed the lowest that it found, with the ceramic's lower half held and the film's outer layers rigid. There is no dipole correction. Each material's crystal and surface energy, and an insulator's band edges, were calculated once beforehand, and aren't among this design's timed runs.", "check_against_measurements": {"summary": "The work of adhesion was compared with published wetting, mostly read at second hand (Harding 1970, Ogino 1973, Li 1992, Gladkikh 2015, and others). Nearly all is of liquid drops, whose works were divided by 0.78, the median ratio of the liquids' measured tensions to the calculated surface energies. On 46 pairs, changes were 0.73 J/m² off, against 0.84 for predicting none, but changes of substrate alone were no better than predicting none, and Fe, Co and Ni on silica came out about 1 J/m² too low. So the least change is supported only for a change of metal. A single contact angle, fitted to all pairs, does better, at 0.60. Pairs that reacted in the laboratory were left out, though some are allowed here, such as Ti on MgO. The angle was not scored, and the height and the barrier are unchecked. Three pairs that were found later, on Y₂O₃ and BaTiO₃, were missed by 0.4 to 0.6 J/m², and leave those figures nearly as they are. Only 16 of the listed crystals were compared, so the rest are unchecked, as are films of Sb, Bi and compounds.", "properties": {"work of adhesion": {"bar": "missed, with an error in a change of 0.73 J/m² where at most 0.45 was allowed, and 73% of signs right where 80% were needed", "least_change_taken_as_resolved": "0.8 J/m²"}}, "failed": {"a work of adhesion's change between two substrates": "an error in a change of 0.68 J/m², against a bar of 0.45 and 0.60 for predicting no change"}}, "warnings": ["This face is polar, so half of its outermost plane was moved to the slab's other side. A real one may be compensated otherwise."], "caution": "Some of these results are doubtful; see the notes after them.", "work_of_adhesion_J_per_m2": 1.4, "work_to_part_J_per_m2": 1.4, "work_to_part_before_sides_relax_J_per_m2": 2.21, "work_to_part_by_PET_MAD_J_per_m2": 0.71, "given_back_as_sides_relax_J_per_m2": {"film": 0.12, "ceramic": 0.68}, "contact_angle_degrees": 127, "metal_surface_energy_J_per_m2": 3.55, "ceramic_surface_energy_mean_of_both_faces_J_per_m2": 1.85, "first_layer_above_highest_ceramic_atom_angstrom": 1.8, "first_layer_to_nearest_ceramic_atom": {"Ir–Zn": {"least_angstrom": 2.46, "mean_angstrom": 3.45, "film_atoms": 9, "film_atoms_near_the_least": 3, "near_means_within_angstrom": 0.35}, "Ir–O": {"least_angstrom": 2.2, "mean_angstrom": 2.8, "film_atoms": 9, "film_atoms_near_the_least": 3, "near_means_within_angstrom": 0.35}, "Ir–Al": {"least_angstrom": 2.79, "mean_angstrom": 3.25, "film_atoms": 9, "film_atoms_near_the_least": 6, "near_means_within_angstrom": 0.35}}, "in_the_top_angstrom_of_a_cell_of_the_bare_face": "8 O, 2 Zn and 4 Al", "area_angstrom2": 65.0, "film_principal_strains": [-0.0088, -0.0088], "angle_as_laid_between_film_shortest_in_plane_bond_and_face_shortest_repeat_degrees": 0.0, "k_mesh": [3, 3, 1], "electron_barrier_with_HSE06_edges_eV": 2.86, "ceramic_HSE06_gap_on_its_mesh_eV": 6.05, "barrier_range_over_the_middle_atoms_eV": 0.73, "barrier_definition": "The bulk's HSE06 conduction edge, lined up on the electrostatic potential at the slab's middle atoms, less the slab's r²SCAN+rVV10 Fermi level. The range is the span of those atoms' line-ups. That span is between single sites of a thin, relaxed slab, and isn't the mean's error. In 173 test designs the innermost atoms alone moved the mean by at most about 0.25 eV.", "bulk_HSE06_and_r2SCAN_edges_seconds_on_16_CPUs": 11, "structure_relaxed_by_PET_MAD": {"cell_angstrom": [[5.701, 5.701, 0.0], [-5.701, 5.701, 0.0], [0.0, 0.0, 25.632]], "elements": ["Zn", "O", "O", "O", "O", "Al", "Al", "Al", "Al", "O", "O", "O", "O", "Zn", "Zn", "O", "O", "O", "O", "Al", "Al", "Al", "Al", "O", "O", "O", "O", "Zn", "Zn", "O", "O", "O", "O", "Al", "Al", "Al", "Al", "O", "O", "O", "O", "Zn", "Zn", "O", "O", "O", "O", "Al", "Al", "Al", "Al", "O", "O", "O", "O", "Zn", "Ir", "Ir", "Ir", "Ir", "Ir", "Ir", "Ir", "Ir", "Ir", "Ir", "Ir", "Ir", "Ir", "Ir", "Ir", "Ir", "Ir", "Ir", "Ir", "Ir", "Ir", "Ir", "Ir", "Ir", "Ir", "Ir", "Ir", "Ir", "Ir", "Ir", "Ir", "Ir", "Ir", "Ir", "Ir", "Ir"], "positions_angstrom": [[-1.383, 1.423, 5.756], [-0.003, 11.272, 5.501], [0.003, 5.433, 5.569], [-0.006, 8.817, 5.57], [0.001, 2.979, 5.5], [-1.391, 9.946, 5.832], [-1.383, 4.301, 5.815], [1.389, 4.306, 5.831], [1.381, 9.949, 5.815], [2.937, 5.52, 5.778], [-2.939, 5.522, 5.758], [2.761, 3.028, 5.777], [-2.764, 3.028, 5.759], [1.392, 1.43, 5.75], [-0.0, 7.126, 6.504], [1.598, 4.288, 7.665], [-4.108, 4.261, 7.643], [4.101, 4.26, 7.666], [-1.594, 4.288, 7.643], [-2.833, 8.549, 7.783], [2.829, 8.551, 7.751], [2.831, 5.701, 7.784], [-2.83, 5.699, 7.75], [-1.552, 7.122, 7.805], [4.068, 7.128, 7.784], [-4.069, 7.121, 7.783], [1.55, 7.128, 7.806], [-0.0, 9.976, 8.729], [-0.0, 4.276, 8.729], [-2.839, 8.391, 9.632], [2.887, 8.415, 9.685], [-2.838, 5.813, 9.643], [2.889, 5.902, 9.652], [-4.256, 7.122, 9.696], [1.446, 7.14, 9.772], [-1.396, 7.113, 9.702], [-1.404, 1.444, 9.594], [-0.082, 2.675, 9.912], [0.052, 8.393, 9.823], [-0.024, 0.196, 9.853], [0.01, 5.85, 9.84], [2.904, 4.331, 10.795], [-2.786, 4.279, 10.936], [-1.268, 7.12, 11.585], [-1.026, 1.351, 12.193], [1.366, 1.411, 11.558], [1.242, 7.137, 11.671], [0.056, 11.349, 11.721], [0.085, 5.687, 11.726], [0.03, 8.543, 11.719], [0.089, 2.842, 11.814], [1.254, 4.254, 11.74], [1.268, 9.979, 12.066], [-1.144, 9.948, 11.726], [-1.157, 4.28, 12.098], [2.89, 2.11, 12.578], [4.707, 10.106, 14.278], [6.684, 8.224, 14.458], [2.86, 12.002, 14.542], [2.809, 8.195, 14.441], [4.708, 6.39, 14.259], [0.992, 10.104, 14.276], [6.656, 12.019, 14.395], [8.548, 10.089, 14.395], [4.772, 13.901, 14.438], [4.778, 11.992, 16.286], [6.653, 10.137, 16.253], [8.571, 8.223, 16.34], [2.855, 10.082, 16.296], [4.754, 8.229, 16.269], [6.627, 6.295, 16.265], [0.954, 8.232, 16.298], [2.883, 6.313, 16.282], [4.771, 4.459, 16.188], [4.758, 10.114, 18.215], [6.659, 8.214, 18.215], [2.858, 12.015, 18.215], [2.858, 8.214, 18.215], [4.758, 6.314, 18.215], [0.958, 10.114, 18.215], [6.659, 12.015, 18.215], [8.559, 10.114, 18.215], [4.758, 13.915, 18.215], [4.758, 12.015, 20.132], [6.659, 10.114, 20.132], [8.559, 8.214, 20.132], [2.858, 10.114, 20.132], [4.758, 8.214, 20.132], [6.659, 6.314, 20.132], [0.958, 8.214, 20.132], [2.858, 6.314, 20.132], [4.758, 4.414, 20.132]]}, "structure_relaxed_by_DFT": {"cell_angstrom": [[5.701, 5.701, 0.0], [-5.701, 5.701, 0.0], [0.0, 0.0, 25.632]], "elements": ["Zn", "O", "O", "O", "O", "Al", "Al", "Al", "Al", "O", "O", "O", "O", "Zn", "Zn", "O", "O", "O", "O", "Al", "Al", "Al", "Al", "O", "O", "O", "O", "Zn", "Zn", "O", "O", "O", "O", "Al", "Al", "Al", "Al", "O", "O", "O", "O", "Zn", "Zn", "O", "O", "O", "O", "Al", "Al", "Al", "Al", "O", "O", "O", "O", "Zn", "Ir", "Ir", "Ir", "Ir", "Ir", "Ir", "Ir", "Ir", "Ir", "Ir", "Ir", "Ir", "Ir", "Ir", "Ir", "Ir", "Ir", "Ir", "Ir", "Ir", "Ir", "Ir", "Ir", "Ir", "Ir", "Ir", "Ir", "Ir", "Ir", "Ir", "Ir", "Ir", "Ir", "Ir", "Ir", "Ir"], "positions_angstrom": [[-1.383, 1.423, 5.756], [-0.003, 11.272, 5.501], [0.003, 5.433, 5.569], [-0.006, 8.817, 5.57], [0.001, 2.979, 5.5], [-1.391, 9.946, 5.832], [-1.383, 4.301, 5.815], [1.389, 4.306, 5.831], [1.381, 9.949, 5.815], [2.937, 5.52, 5.778], [-2.939, 5.522, 5.758], [2.761, 3.028, 5.777], [-2.764, 3.028, 5.759], [1.392, 1.43, 5.75], [-0.0, 7.126, 6.504], [1.598, 4.288, 7.665], [-4.108, 4.261, 7.643], [4.101, 4.26, 7.666], [-1.594, 4.288, 7.643], [-2.833, 8.549, 7.783], [2.829, 8.551, 7.751], [2.831, 5.701, 7.784], [-2.83, 5.699, 7.75], [-1.552, 7.122, 7.805], [4.068, 7.128, 7.784], [-4.069, 7.121, 7.783], [1.55, 7.128, 7.806], [0.0, 9.976, 8.729], [0.0, 4.276, 8.729], [-2.843, 8.387, 9.622], [2.878, 8.412, 9.678], [-2.843, 5.816, 9.629], [2.879, 5.904, 9.644], [-4.266, 7.119, 9.684], [1.443, 7.14, 9.773], [-1.397, 7.114, 9.694], [-1.412, 1.442, 9.614], [-0.077, 2.67, 9.876], [0.055, 8.388, 9.819], [-0.023, 0.192, 9.829], [0.01, 5.857, 9.824], [2.888, 4.334, 10.786], [-2.804, 4.287, 10.929], [-1.281, 7.116, 11.554], [-1.076, 1.358, 12.088], [1.346, 1.409, 11.532], [1.227, 7.123, 11.693], [0.036, 11.346, 11.691], [0.061, 5.673, 11.697], [0.012, 8.537, 11.713], [0.069, 2.838, 11.776], [1.236, 4.249, 11.699], [1.251, 9.975, 12.024], [-1.158, 9.944, 11.69], [-1.172, 4.272, 12.045], [2.877, 2.104, 12.522], [4.734, 10.111, 14.236], [6.672, 8.219, 14.4], [2.867, 11.992, 14.468], [2.846, 8.218, 14.386], [4.744, 6.381, 14.203], [0.993, 10.112, 14.225], [6.643, 12.017, 14.314], [8.559, 10.099, 14.323], [4.776, 13.903, 14.386], [4.788, 11.994, 16.199], [6.67, 10.133, 16.162], [8.571, 8.224, 16.23], [2.86, 10.09, 16.212], [4.759, 8.227, 16.189], [6.632, 6.294, 16.179], [0.965, 8.232, 16.194], [2.884, 6.315, 16.179], [4.772, 4.453, 16.124], [4.767, 10.115, 18.135], [6.667, 8.215, 18.135], [2.867, 12.015, 18.135], [2.867, 8.215, 18.135], [4.767, 6.314, 18.135], [0.967, 10.115, 18.135], [6.667, 12.015, 18.135], [8.568, 10.115, 18.135], [4.767, 13.915, 18.135], [4.767, 12.015, 20.052], [6.667, 10.115, 20.052], [8.568, 8.215, 20.052], [2.867, 10.115, 20.052], [4.767, 8.215, 20.052], [6.667, 6.314, 20.052], [0.967, 8.215, 20.052], [2.867, 6.314, 20.052], [4.767, 4.414, 20.052]]}, "notes_on_the_results": {"warnings": ["The ceramic's top, from which the height is taken, is at its highest Zn, and 0.57 Å above the bare face's. Of the atoms in its outer 1 Å, 1 of 2 Zn has risen by 0.82 Å, 3 of 8 O have risen by 0.14 to 0.41 Å, 1 of 4 Al has risen by 0.15 Å, 1 of 2 Zn has sunk by 0.92 Å and 4 of 8 O have sunk by 0.14 to 0.27 Å. The rest have kept their heights within 0.1 Å.", "Relaxed from where they part, the two sides would give 1.49 J/m². The work to part is less, since a side lies lower when it's relaxed as it was first made."]}, "run_times": ["search of a film's placings with PET-MAD (92 atoms): 88 s on 16 vCPUs (AMD EPYC).", "r²SCAN+rVV10 relaxation of a slab, 5 runs (36 to 92 atoms): 30 to 196 s each on 16 vCPUs (AMD EPYC, Intel Xeon).", "r²SCAN+rVV10 levels of a slab (92 atoms): 58 s on 16 vCPUs (AMD EPYC)."]}